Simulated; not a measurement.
{"defect": "In in place of Si", "place": "2.1 Å into the Si₀.₇₅Ge₀.₂₅ from interface 1, the (001) interface of Si₀.₇₅Ge₀.₂₅ under Si", "stack": "Si₀.₇₅Ge₀.₂₅ on Si(001)", "series": ["an impurity on one Si site of Si₀.₇₅Ge₀.₂₅ (at atom Si102) in a stack of Si₀.₇₅Ge₀.₂₅ on Si(001), by its element"], "model": "The clean cell has 240 atoms and is 12.2 × 12.2 Å in the plane. It repeats 17 Å of Si₀.₇₅Ge₀.₂₅ and 16 Å of Si, with no vacuum. The cell is a coherent (001) superlattice of 17 Å of Si₀.₇₅Ge₀.₂₅ and 16 Å of Si, with Si's r²SCAN lattice constant in the plane (a = 5.444 Å). The Si₀.₇₅Ge₀.₂₅ is compressed by 0.9%. The alloy is quasi-random, with nearly its mean composition in each plane, and its band edges are those of a small cell that was chosen to match larger random ones'. It was built from the ideal lattices, and r²SCAN relaxed its atoms and, with the alloy ordered, its period.", "method": "Plane-wave PAW DFT in our DFT code, with waves that fade out about a cutoff of 510 eV and end at 561, the one k-point (¼, ¼, ¼) and 0.01 eV of Gaussian smearing. The meta-GGA r²SCAN and the screened hybrid HSE06 each relaxed all the atoms, at a fixed lattice. The learned potential PET-MAD, which knows no charge, relaxed 46 starts near this site and proposed 10 forms. Rough neutral single points, and then the relaxed states' orbitals, suggested which charges could be stable with the Fermi level between about -0.2 and 1.1 eV on HSE06's scale below. No charge past ±4 was tried, nor past ±2 in a cell that differs from the clean one only by an O atom or an added H. r²SCAN relaxed the likeliest forms, and some that were built by rule, with the charge +1, 0 or −1. In each charge that it held, it also relaxed any new form among the lowest two that another learned potential found from those forms and 32 or more distortions. That search had two rounds, whose starts and forms are counted together, repeats included. The second had more and other distortions, and handed up to twice as many forms to r²SCAN. HSE06 relaxed the lowest of them and further starts, with the charge 0 or −1. Each charge's lowest state was then solved again, in every functional, with a free spin and a search for lower electronic states. A charge counts only if it stays at the defect. Its periodic images are removed by this study's own solution of Komsa and Pasquarello's model, with a Gaussian charge and a fitted dipole between layers of calculated permittivity, lined up at the far atoms. As a check, HSE06 relaxed each state again in a cell of twice the area, without that search. A layer's band edges are calculated apart, in the same functional on a k-mesh, and lined up by the potential at its inner atoms. They are the bulk material's, and lack a thin layer's confinement, though a monolayer's are those of the lone sheet. A crystal's have r²SCAN's shift from spin–orbit coupling, which nothing else has, and a glass's lie in the tails of its bands. No energy has vibrations or temperature.", "known_errors": "Against 10 measured levels of dangling bonds at Si and SiC under SiO₂, HSE06 was 0.58 eV off on average (28% of the gap). That failed our check, as it did no better between like cases than predicting no change. On Si its +1/0 levels were on average 0.31 eV too low (28%), and its 0/−1 levels 0.13 eV too high (12%). On SiC those of a C adatom over a second-layer C, which may not be the measured centre, were 2.01 eV too high (62%). Against 46 measured levels of main-group defects in bulk crystals, placed in the middle of such stacks' channels, HSE06 gave a value for 43, and was 0.13 eV off on average (7% of the gap). That missed our marks, but beat predicting no change between like cases. Against 24 measured levels of transition metals placed likewise, HSE06 was 0.18 eV off on average (13% of the gap). That passed our check. Against 7 measured valence offsets of heterojunctions, HSE06 was 0.12 eV off on average (23% of their size). That missed our marks, but beat predicting no change between like cases. HSE06's isotropic hyperfine couplings were a median of 22% from 9 measured ones. That missed our marks, but beat predicting no change between like cases. This stack's HSE06 barrier for holes from Si₀.₇₅Ge₀.₂₅ into Si, as a mean over its interfaces, is 0.04 eV (21%) over the median of 4 laboratories' measurements. A 4×4 k-mesh moved r²SCAN's formation energies of seven defects by up to 0.03 eV (about 1%) in a stack on Si that is 12 Å wide, and a Si vacancy's by 0.18 eV (about 5%) in one of 11 Å. The search for forms had one round unless the method says two, and it can miss a lower one, above all in a glass. After one round, a harder search put some charge over 0.1 eV lower in r²SCAN in 18 of 70 random defects, by 0.55 eV on average (19% of those formation energies) and up to 1.3. After two, a third round did so in 8 of 50 others, by 0.47 eV on average (23% of those formation energies) and up to 1.0. A state with fewer than two unpaired electrons had our DFT code's light search for lower electronic states, and its standard one lowered none of 180 such states. In 139 defects, VASP's r²SCAN levels on the same structures differed by 0.02 eV on average (0.8% of the first layer's HSE06 gap).", "notes": ["None of the other charges that were tried gave HSE06 a deep level in that range. This cell can't show a shallow level."], "conventions": "Edges, levels and orbitals count from each functional's own valence edge of Si₀.₇₅Ge₀.₂₅, where that layer comes nearest to the defect. A formation energy has the Fermi level there, and exchanges atoms with tetragonal In and Si. A solid element has its r²SCAN structure, a dense k-mesh, and no spin unless it's Cr, Mn, Fe, Co or Ni. A hybrid's energy for a metal is a doubtful zero, as the program often warned there of an unstable state, and its search lowered Co and Ni by 0.1 to 0.3 eV an atom. Atoms keep their numbers in the clean stack. The near atoms' places count from the defect's centre, with z across the layers. Each is at its periodic image nearest that, so a bond may cross the cell's edge. An IAO charge is an atom's charge in our DFT code's intrinsic atomic orbitals.", "the_site_in_the_clean_stack_in_HSE06": {"atoms": [{"atom": "Si102", "bonds_angstrom": ["Si 2.354", "Si 2.360", "Si 2.360", "Si 2.360"], "bond_angles_degrees": [107.9, 108.9, 109.3, 110.1, 110.3, 110.4], "iao_charge": 0.0}]}, "band_edges_eV": {"HSE06": {"Si₀.₇₅Ge₀.₂₅": {"valence": 0.0, "conduction": 0.91}, "Si": {"valence": -0.26, "conduction": 0.86}}, "HISS": {"Si₀.₇₅Ge₀.₂₅": {"valence": 0.0, "conduction": 1.17}, "Si": {"valence": -0.28, "conduction": 1.12}}, "TASK": {"Si₀.₇₅Ge₀.₂₅": {"valence": 0.0, "conduction": 0.83}, "Si": {"valence": -0.25, "conduction": 0.76}}, "r²SCAN": {"Si₀.₇₅Ge₀.₂₅": {"valence": 0.0, "conduction": 0.57}, "Si": {"valence": -0.24, "conduction": 0.52}}, "G₀W₀ from HSE06, in the bulk crystal, on HSE06's scale, with no like correction to the defect's levels": {"known_error": "G₀W₀'s edges aren't shown to be better than the hybrids'. It has no vertex terms or vibrations, its gap of Si is 1.41 eV, or 26% over the 1.12 measured at room temperature, and a start from r²SCAN made seven crystals' gaps 6 to 15% narrower.", "Si₀.₇₅Ge₀.₂₅": {"valence": -0.55, "conduction": 0.62}, "Si": {"valence": -0.81, "conduction": 0.6}}}, "lowest held charges as the Fermi level rises through the gap of Si₀.₇₅Ge₀.₂₅": {"HSE06": ["−1"], "HISS": ["−1"], "TASK": ["−1"], "r²SCAN": ["−1"]}, "charge_states": [{"charge": "−1", "formation_energy_eV": {"HSE06": 1.67, "HISS": 1.77, "r²SCAN": 1.36}, "in_HSE06": {"net_spin_moment_mu_B": 0, "atoms": [{"atom": "In241", "bonds_angstrom": {"Si117": 2.515, "Si92": 2.52, "Si112": 2.52, "Si97": 2.521}, "bond_angles_degrees": [107.5, 108.8, 109.1, 110.4, 110.5, 110.6], "iao_charge": -0.1}], "new_bonds_angstrom": {"Si92–In241": 2.52, "Si97–In241": 2.52, "Si112–In241": 2.52, "Si117–In241": 2.52}, "largest_move_of_a_host_atom_angstrom": {"within 5 Å": 0.17, "beyond": 0.05}, "included_correction_for_periodic_images_eV": 0.05, "near_atoms_angstrom": {"In241": [0.0, 0.0, 0.0], "Si117": [0.65, -1.92, 1.5], "Si92": [-1.93, -0.66, -1.47], "Si112": [-0.64, 1.93, 1.48], "Si97": [1.96, 0.61, -1.46], "Si109": [-3.65, -1.22, -0.02], "Si110": [-1.24, 3.67, 0.05], "Si82": [1.28, 2.41, -2.76], "Si107": [3.69, 1.22, -0.01], "Ge106": [1.21, -3.69, 0.02], "Si90": [-2.48, 1.19, -2.76], "Si122": [1.23, 2.47, 2.78], "Si130": [-2.41, 1.25, 2.82], "Si121": [-1.18, -2.46, 2.81], "Si127": [2.46, -1.24, 2.79], "Si81": [-1.24, -2.45, -2.8], "Si87": [2.46, -1.23, -2.81]}}, "change of HSE06's formation energy in a cell of twice the area, eV": 0.0}], "charges_tried_and_not_held": {"HSE06": {"0": "a hole lay in the stack's own filled states, wholly or in part"}, "r²SCAN": {"+1": "a hole lay in the stack's own filled states, wholly or in part", "0": "a hole lay in the stack's own filled states, wholly or in part"}}, "agreement_of_the_functionals": {"formation_energies_of_one_sign": "1 of 1"}, "run_times": ["r²SCAN relaxation in our DFT code (240 atoms): 38 s on 16 vCPUs (AMD EPYC).", "search of the defect's forms with the learned potential PET-MAD, 2 runs (240 atoms): 125 to 151 s each on 16 vCPUs (Intel Xeon).", "r²SCAN single point with a search for lower states in our DFT code (240 atoms): 121 s on 16 vCPUs (AMD EPYC).", "r²SCAN rough single points on the proposed forms in our DFT code, 2 runs (240 atoms): 37 to 142 s each on 16 vCPUs (AMD EPYC 9755).", "r²SCAN relaxation in our DFT code, 13 runs (240 atoms): 9 to 24 s each on one H100.", "relaxations with a learned potential, and not DFT, 2 runs (240 atoms): 6 to 7 s each on one shared H100.", "r²SCAN single point with a search for lower states in our DFT code (240 atoms): 13 s on one H100.", "HSE06 relaxation in our DFT code, 2 runs (240 to 480 atoms): 15 to 34 s each on one H200.", "HSE06 single point with a search for lower states in our DFT code (240 atoms): 36 s on one H200.", "HSE06 relaxation in our DFT code, 3 runs (240 to 480 atoms): 14 to 45 s each on one H100.", "HSE06 single point with a search for lower states in our DFT code (240 atoms): 37 s on one H100.", "HISS single point with a search for lower states in our DFT code (240 atoms): 54 s on one H100.", "HISS single point with a search for lower states in our DFT code (240 atoms): 59 s on one H200.", "TASK single point with a search for lower states in our DFT code (240 atoms): 12 s on one H100.", "TASK single point with a search for lower states in our DFT code (240 atoms): 140 s on 16 vCPUs (AMD EPYC)."]}